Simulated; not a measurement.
{"formula": "Rh", "space_group": "Fm-3m", "property": "the elastic constants, and the bulk, shear and Young's moduli", "method": {"name": "small strains, starting from the crystal as relaxed in vdW-DF-cx", "program": "VASP 6.6.1", "run_in": "vdW-DF-cx", "as_run": ["VASP strained the relaxed crystal, in vdW-DF-cx."], "in_general": "The cell is strained slightly along each independent direction, its atoms are relaxed, and the elastic constants are read from the stresses, in the ground state's own method and magnetic order. The moduli are Hill's means for a dense polycrystal at 0 K. They say how a perfect crystal gives at first, and nothing of when it yields or breaks. Our DFT code, VASP or ABINIT gives the forces and stresses, and our own scripts fit the constants to them. Outside our DFT code they also relax the atoms, and they correct VASP's stress for its cutoff."}, "notes": ["VASP strained the relaxed crystal, in vdW-DF-cx."], "structure": {"cell": {"a": 3.788}, "sites": [["Rh", "4a", 0, 0, 0]], "relaxed_in": "vdW-DF-cx", "starting_structure": "a measured one from the Crystallography Open Database"}, "values": {"bulk_modulus_in_GPa": 292, "shear_modulus_in_GPa": 170, "Young's_modulus_in_GPa": 427}, "notes_on_the_results": {"notes": ["Elastic constants in GPa (atoms relaxed under strains of about 2%): C₁₁ = 461, C₁₂ = 207, C₄₄ = 207.", "A polycrystal, by Hill's mean: bulk modulus 292 GPa, shear modulus 170 GPa, Young's modulus 427 GPa, Poisson's ratio 0.26."]}, "run_times": {"this_calculation": ["The learned potential PET-OMat, finite-difference Hessian to precondition DFT's relaxation, 2 runs (1 atom): 1 s each on 4 vCPUs (AMD EPYC).", "VASP, vdW-DF-cx relaxation in a fixed cell for the elastic constants, 2 runs (1 atom, 30×30×30 k-mesh, 1 step): 96 s to 1.7 min each on 16 vCPUs.", "Together these used 53 vCPU-minutes."]}}